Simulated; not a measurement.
{"formula": "FeNi2", "space_group": "C2/m", "property": "plasma frequency and Fermi velocity", "method": {"name": "r²SCAN", "program": "The DFT code and BoltzTraP2 26.3.1", "known_error": "In our tests on 28 metals, its plasma frequencies missed the measured ones by 13% in the median and were mostly too high, most of all in the magnets Fe and FeSn, at 1.7 and 2.6 times the measured."}, "notes": ["BoltzTraP2 interpolated the bands from 826 irreducible k-points. The sums over the Fermi surface are at 300 K, without spin–orbit coupling. The plasma frequency is Drude's, unscreened. All electrons are taken to have one mean free path λ, which isn't calculated. Correlations that make electrons heavier are left out.", "These are the figures of the magnetic order that is given, and can change much with that order.", "The remaining notes are on the crystal's structure and ground state.", "r²SCAN puts the magnetic metals Cr, Fe and Co too low in energy beside many of their compounds, so one that has been made can seem unstable, most of all where that element is among its competing phases.", "r²SCAN can give a metal moments that are too large, or that the real one lacks, and can choose the wrong order."], "structure": {"cell": {"a": 10.856, "b": 2.502, "c": 5.003, "beta": 103.78}, "sites": [["Fe", "4i", 0.1595, 0, 0.0845], ["Ni", "4i", 0.1698, 0, 0.5911], ["Ni", "4i", 0.4989, 0, 0.2581]], "relaxed_in": "r²SCAN", "starting_structure": "a calculated one from the Alexandria database"}, "values": {"plasma_frequency_eV": 6.38, "rms_fermi_velocity_1e5_m_per_s": 4.57, "resistivity_times_mean_free_path_1e-16_ohm_m2": 7.52, "lowest_plasma_frequency_eV": 5.86, "highest_plasma_frequency_eV": 7.24, "resistivity_times_mean_free_path_along_best_axis_1e-16_ohm_m2": 4.69, "resistivity_times_mean_free_path_along_worst_axis_1e-16_ohm_m2": 12.0, "spin_polarisation_of_current_percent": 62}, "ground_state": {"method": "r²SCAN", "program": "dft", "energy_above_hull_meV_per_atom": 62, "magnetic_order": "ferromagnetic"}, "notes_on_the_results": {"notes": ["The plasma frequency is 7.24 eV along b, 5.95 normal to the bc plane and 5.86 along c, with a root mean square of 6.38.", "The resistivity times λ is 4.69 × 10⁻¹⁶ Ω m² along b, 9.76 at 3° from a and 12.0 at 3° from the normal to the ab plane, with a harmonic mean of 7.52.", "The mean plasma frequency is 5.74 eV for the majority spin and 2.78 eV for the minority spin, which add in squares. In these sums the two spins have 0.14 and 0.68 states per eV and atom, with root-mean-square velocities of 10.0 and 2.19 × 10⁵ m/s. With one relaxation time, the current's spin polarisation is 62%, in favour of the majority spin.", "The remaining notes are on the crystal's structure and ground state.", "Another structure of this formula, one from Alexandria in space group I4_1/amd, lies 47 meV per atom below the crystal."]}, "run_times": {"this_property": ["r²SCAN single point with band energies, 4 runs (6 atoms, 1,440 k-points, spin-polarised): from 26 s (bands at 320 k-points) to 33 s (bands at 413 k-points) on 16 vCPUs (Intel Xeon), summing to 1.9 min.", "BoltzTraP2, band interpolation and Boltzmann transport, 2 runs (6 atoms, 15 bands): 25 s (352 irreducible k-points) and 29 s (826 irreducible k-points) on 4 vCPUs (AMD EPYC).", "Together these used 35 vCPU-minutes."]}}